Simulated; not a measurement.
{"formula": "ZnGeAsP", "space_group": "I2_12_12_1", "property": "surface energy and band edges", "of": {"face": "(0 1 1)", "terminations": ["half a plane of As, with Zn at 0.58 Å beneath it as cut", "half a plane of As, with Zn at 0.58 Å beneath it as cut"]}, "method": {"name": "r²SCAN on a slab, with HSE06 for the band edges that are marked so", "program": "dft", "known_error": "In our tests on ten faces, ionisation energies were on average 0.4 eV off in HSE06 and 0.8 in r²SCAN, and up to 1.1 and 1.7 too low (MgO), and seven faces' affinities 0.3 and 0.4 eV off on average, and up to 0.9 and 1.2; the surface energy is untested."}, "notes": ["The band edges are the crystal's own, and leave out the face's states in the gap, which either side may hold.", "The cut leaves half of one plane on each side, and a face that ends in a whole plane can have very different values.", "The cut breaks 5.9 Zn–P (2.37 Å), 2.9 Ge–As (2.42 Å) and 2.9 Zn–As (2.44 Å) bonds per nm², for the two new faces together.", "The slab's two sides end in the same planes, but their atoms may lie differently, so its energy and stress are their means, and any pair of numbers has one for each.", "The slab is bare and stoichiometric. A learned potential (PET-OMat) chose its cut and starting positions, from which r²SCAN relaxed it, with its middle held. A reconstruction may have been missed.", "The remaining notes are on the crystal's structure and ground state.", "The gap in r²SCAN is typically 20 to 30% too narrow, by our tests."], "caution": "Some of these results are doubtful; see the notes after them.", "structure": {"cell": {"a": 5.534, "b": 5.574, "c": 10.975}, "sites": [["Zn", "4c", 0, 0.25, 0.1166], ["Ge", "4c", 0, 0.25, 0.6223], ["As", "4a", 0.7533, 0, 0.25], ["P", "4b", 0.25, 0.992, 0]], "relaxed_in": "r²SCAN", "starting_structure": "a calculated one from the Materials Project", "slab": {"atoms": 80, "thickness_A": 24.9, "surface_cell": {"a": 6.75, "b": 10.33, "gamma": 77.7}}}, "values": {"mean_surface_energy_J_per_m2": 0.89, "ionisation_energy_eV": [4.71, 4.67], "electron_affinity_eV": [3.52, 3.48], "ionisation_energy_hse06_eV": [4.88, 4.85], "electron_affinity_hse06_eV": [3.23, 3.2], "empty_surface_states_below_conduction_bottom_eV": 0.82, "mean_tensile_surface_stress_averaged_over_directions_N_per_m": 2.4, "outer_atoms_move_out_from_slab_middle_A": [{"As": -0.2}, {"As": -0.13}]}, "ground_state": {"method": "r²SCAN", "program": "dft", "energy_above_hull_meV_per_atom": 7, "magnetic_order": "none"}, "notes_on_the_results": {"notes": ["Relaxing forms new As–P bonds of 2.45 Å.", "It moves As atoms by up to 1.1 Å, so the values are of a face that has rearranged, and may no longer end as it was cut.", "Another cut of this face gives 1.0 J/m², as the mean of its two sides.", "Another cut of this face gives 0.97 J/m², as the mean of its two sides.", "Another cut of this face gives 0.91 J/m²."]}, "run_times": {"this_property": ["The learned potential PET-OMat, first guess at the structure, which DFT may not use (8 atoms): 12 s on 4 vCPUs (Intel Xeon).", "The learned potential PET-OMat, screening and relaxations of candidate slabs, 3 runs (at most 128 atoms): from 45 s (1 face) to 2.6 min (14 faces) on 16 vCPUs (Intel Xeon), summing to 4.5 min.", "r²SCAN single point, 32 runs: from 18 s (16 atoms, 105 k-points) to 6.8 min (80 atoms, 54 k-points, cell with vacuum) on 16 vCPUs (AMD EPYC), summing to 51 min.", "r²SCAN single point, 8 runs: from 10 s (8 atoms, 63 k-points) to 55 s (16 atoms, 126 k-points) on 4 vCPUs (AMD EPYC), summing to 3.2 min.", "r²SCAN relaxation in a fixed cell, 14 runs (cell with vacuum): from 23 s (24 atoms, 9 k-points, 5 steps) to 7.5 min (80 atoms, 24 k-points, 6 steps) on 16 vCPUs (AMD EPYC), summing to 27 min.", "r²SCAN single point with band energies, 4 runs (cell with vacuum): from 87 s (40 atoms, 25 k-points, bands at 20 k-points) to 4.6 min (80 atoms, 15 k-points, bands at 17 k-points) on 16 vCPUs (AMD EPYC), summing to 11 min.", "r²SCAN single point with band energies, 2 runs (8 atoms, bands at 1 k-point): 8 s (48 k-points) and 12 s (5×5×5 k-mesh) on 4 vCPUs (AMD EPYC).", "HSE06 single point with band energies (8 atoms, 5×5×5 k-mesh, bands at 4 k-points): 42 s on 16 vCPUs (AMD EPYC).", "HSE06 single point, 6 runs (cell with vacuum): from 9.5 min (24 atoms, 9 k-points) to 3.4 h (48 atoms, 6 k-points) on 16 vCPUs (AMD EPYC), summing to 5.4 h.", "Together these used 112 vCPU-hours.", "These runs were for 7 cuts of its faces together."]}}